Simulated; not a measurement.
{"formula": "La2Fe2I", "space_group": "P6_3/mmc", "property": "surface energy and work function", "of": {"face": "(1 0 -1 4)", "termination": "Fe2I, with 2 La at 0.26 Å beneath it as cut"}, "method": {"name": "r²SCAN+rVV10 on a slab", "program": "dft", "known_error": "In our r²SCAN tests on four faces of Fe and Ni, work functions were 0.25 to 1.0 eV too low, and Fe's mean surface energy matched measurement; other magnets' are untested."}, "notes": ["The slab was started in the crystal's magnetic order, and no other was tried at the face.", "The surface stress is rough: in our test on one face of a metal, it went from 0.8 to 1.9 N/m with the mesh and the thickness.", "The moments are sizes, for each element's outermost atoms, however deep those lie. Each is within a sphere whose radius is about 0.4 of its atom's shortest bond, so a change in that bond at the face changes the value by that alone.", "The cut breaks 12.6 La–Fe (3.00 to 3.10 Å), 6.3 La–I (3.50 to 3.51 Å), 2.1 Fe–Fe (2.40 Å) and 2.1 La–La (3.84 Å) bonds per nm², for the two new faces together.", "The slab is bare and stoichiometric. A learned potential (PET-OMat) chose its cut and starting positions, from which r²SCAN+rVV10 relaxed it. A reconstruction may have been missed, and no other thickness was tried.", "The values leave out spin–orbit coupling.", "The remaining notes are on the crystal's structure and ground state.", "A non-collinear magnetic order, of which none was calculated, may be lower.", "r²SCAN+rVV10 can give a metal moments that are too large, or that the real one lacks, and can choose the wrong order.", "r²SCAN puts the magnetic metals Cr, Fe and Co too low in energy beside many of their compounds, so this crystal's energy above the hull may be too high."], "caution": "The crystal's structure or ground state is in some doubt; see the notes after the results.", "structure": {"cell": {"a": 4.14, "c": 17.938}, "sites": [["La", "4e", 0, 0, 0.107], ["Fe", "4f", "1/3", "2/3", 0.5027], ["I", "2c", "1/3", "2/3", 0.25]], "relaxed_in": "r²SCAN+rVV10", "starting_structure": "a measured one from the Crystallography Open Database", "slab": {"atoms": 40, "thickness_A": 11.1, "surface_cell": {"a": 4.17, "b": 22.9, "gamma": 90.0}}}, "values": {"surface_energy_J_per_m2": 0.98, "work_function_eV": 3.15, "tensile_surface_stress_averaged_over_directions_N_per_m": 0.6, "outer_atoms_move_out_from_slab_middle_A": {"Fe": -0.2, "I": 0.09}, "moment_within_spheres_of_topmost_atoms_μB": {"Fe": 2.56}, "their_moment_within_spheres_in_the_crystal_μB": {"Fe": 2.33}}, "ground_state": {"method": "r²SCAN+rVV10", "program": "dft", "energy_above_hull_meV_per_atom": 71, "magnetic_order": "antiferromagnetic"}, "notes_on_the_results": {"notes": ["Another cut of this face gives 1.15 J/m².", "The remaining notes are on the crystal's structure and ground state.", "In its magnetic order, a distortion strains the crystal by up to 0.8% and shifts atoms by up to 0.01 Å, which is averaged out in the structure that is given."]}, "run_times": {"this_property": ["The learned potential PET-OMat, first guess at the structure, which DFT may not use (20 atoms): 8 s on 4 vCPUs (Intel Xeon).", "The learned potential PET-OMat, screening and relaxations of candidate slabs, 3 runs (at most 96 atoms): from 1.9 min to 3.0 min (both of those: 1 face) on 16 vCPUs, summing to 7.0 min.", "r²SCAN+rVV10 relaxation in a fixed cell, 3 runs (40 atoms, spin-polarised, cell with vacuum): from 7.4 min (30 k-points, 5 steps) to 9.2 min (18 k-points, 8 steps) on 16 vCPUs (AMD EPYC), summing to 25 min.", "r²SCAN+rVV10 relaxation in a fixed cell, 2 runs (80 atoms, 10 k-points, spin-polarised, cell with vacuum, 8 steps): 4.9 to 5.8 min each on 32 vCPUs (AMD EPYC).", "r²SCAN+rVV10 single point, 8 runs (spin-polarised): from 96 s (20 atoms, 468 k-points) to 13 min (80 atoms, 21 k-points, cell with vacuum) on 16 vCPUs (AMD EPYC), summing to 52 min.", "Together these used 28 vCPU-hours.", "These runs were for 5 cuts of its faces together."]}}